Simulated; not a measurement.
{"formula": "Gd2MoO6", "space_group": "I4_1/acd", "property": "phonon spectrum", "method": {"name": "harmonic phonons by finite displacements in r²SCAN", "program": "The DFT code for the forces and phonopy 4.13 for the interpolation, with our own scripts for the force constants and sums", "known_error": "In our tests of r²SCAN on magnetic insulators, mostly with a U, the highest optical frequency at Γ, without any longitudinal shift, was typically 1% from the measured one and at worst 35% (17 crystals), and the entropy, which lacks the spins' part, up to 22% too low (4)."}, "notes": ["The force constants are from frozen waves at 4 distinct wavevectors, on a superlattice that is at least 11 Å across.", "The LO–TO splitting is from Born charges and ε∞ found by perturbation theory with PBEsol+U, on the crystal as relaxed in PBEsol+U, with a U of 4.38 eV on Mo, so the longitudinal modes and the highest frequency are less sure than the rest.", "The sums over the modes are given whether or not the crystal survives to each temperature, and leave out anharmonicity, thermal expansion and the spins' part.", "An instability between the calculated wavevectors could be missed, as could a weak one to a uniform strain.", "The Debye temperature is that of a Debye spectrum with the same mean frequency, and can lie far from the usual one, which rests on the sound waves.", "The dispersion's lines are in the reciprocal axes of the conventional cell, and run from Γ up to the wave that doubles the primitive cell. A point with * is interpolated, which is least sure for the lowest branches, and can make a real mode imaginary. At ζ = 0 the longitudinal modes have their shift for that direction. Only the lowest and the highest modes are listed, and … stands for the rest.", "Wavevectors q are in the reciprocal axes of the conventional cell.", "The remaining notes are on the crystal's structure and ground state.", "The gap in r²SCAN is typically 20 to 30% too narrow, by our tests.", "r²SCAN can choose the wrong magnetic order, or give one to a crystal that really has none."], "structure": {"origin_choice": 2, "cell": {"a": 5.548, "c": 31.24}, "sites": [["Gd", "16d", 0, 0.25, 0.0373], ["Mo", "8a", 0, 0.25, 0.375], ["O", "16e", 0.2427, 0, 0.25], ["O", "32g", 0.1722, 0.0741, 0.8382]], "relaxed_in": "r²SCAN", "starting_structure": "a guess, made by putting other elements into another crystal's structure, and relaxing or resizing it with learned potentials"}, "values": {"has_imaginary_modes": false, "highest_frequency_cm-1": 916, "optical_frequencies_at_gamma_cm-1": [36, 36, 62, 62, 63, 63, 71, 71, 85, 85, 104, 104, 106, 106, 106, 120, 120, 122, 122, 130, 131, 131, 132, 132, 132, 132, 133, 133, 136, 136, 152, 189, 195, 195, 197, 197, 199, 202, 219, 236, 236, 237, 237, 247, 248, 285, 294, 295, 295, 299, 300, 302, 302, 306, 306, 312, 327, 330, 330, 335, 335, 345, 345, 349, 349, 349, 362, 362, 370, 396, 396, 401, 401, 407, 407, 443, 443, 455, 457, 475, 501, 501, 503, 503, 565, 589, 589, 592, 592, 741, 742, 752, 752, 752, 752, 793, 793, 793, 793, 851, 854, 855, 879, 880, 915], "frequencies_at_zone_boundary_cm-1": {"q = (0, 0, 1)": [24, 24, 24, 24, 60, 60, 61, 61, 65, 65, 79, 79, 80, 80, 95, 95, 114, 114, 121, 121, 122, 122, 130, 130, 131, 131, 132, 132, 132, 132, 136, 136, 166, 166, 194, 194, 196, 196, 197, 197, 214, 214, 235, 235, 238, 238, 248, 248, 295, 295, 295, 295, 301, 301, 303, 303, 309, 309, 314, 314, 329, 329, 333, 333, 347, 347, 349, 349, 361, 361, 364, 364, 397, 397, 397, 397, 409, 409, 443, 443, 456, 456, 501, 501, 503, 503, 565, 565, 589, 589, 592, 592, 741, 741, 751, 751, 752, 752, 793, 793, 793, 793, 855, 855, 880, 880, 915, 915], "q = (1/2, 1/2, 0)": [48, 48, 51, 51, 84, 84, 89, 89, 101, 101, 102, 102, 102, 102, 102, 102, 107, 107, 107, 107, 108, 108, 112, 112, 127, 127, 129, 129, 163, 163, 164, 164, 181, 181, 181, 181, 186, 186, 187, 187, 223, 223, 223, 223, 268, 268, 268, 268, 315, 315, 316, 316, 323, 323, 326, 326, 328, 328, 328, 328, 358, 358, 367, 367, 377, 377, 385, 385, 403, 403, 405, 405, 433, 433, 434, 434, 439, 439, 440, 440, 449, 449, 449, 449, 513, 513, 514, 514, 514, 514, 515, 515, 771, 771, 772, 772, 773, 773, 774, 774, 814, 814, 814, 814, 875, 875, 875, 875], "q = (1/2, 0, 1/2)": [62, 62, 70, 70, 76, 76, 82, 82, 89, 89, 93, 93, 104, 104, 109, 109, 112, 112, 118, 118, 127, 127, 134, 134, 147, 147, 148, 148, 160, 160, 161, 161, 185, 185, 186, 186, 217, 217, 224, 224, 226, 226, 227, 227, 233, 233, 238, 238, 273, 273, 277, 277, 292, 292, 296, 296, 304, 304, 312, 312, 345, 345, 351, 351, 353, 353, 362, 362, 394, 394, 416, 416, 423, 423, 430, 430, 432, 432, 434, 434, 441, 441, 453, 453, 523, 523, 535, 535, 550, 550, 552, 552, 768, 768, 768, 768, 797, 797, 800, 800, 809, 809, 814, 814, 874, 874, 874, 874]}, "dispersion_cm-1": {"(ζ, 0, 0)": {"ζ = 0": [0, 0, 0, 36, 36, 62, 62, 63, 63, 71, 71, 85, 100, 104, 104, 106, 106, 106, 120, 120, 122, 122, 130, "…", 854, 855, 879, 880, 915], "ζ = 1/2*": [59, 64, 68, 71, 75, 75, 80, 84, 87, 90, 93, 93, 102, 107, 108, "…", 814, 874, 874, 874, 874], "ζ = 1": [24, 24, 24, 24, 60, 60, 61, 61, 65, 65, 79, 79, 80, 80, 95, 95, 114, 114, 121, 121, 122, 122, 130, 130, 131, 131, 132, 132, 132, 132, "…", 793, 793, 793, 793, 855, 855, 879, 879, 915, 915]}, "(ζ, ζ, 0)": {"ζ = 0": [0, 0, 0, 36, 36, 62, 62, 63, 63, 71, 71, 85, 100, 104, 104, 106, 106, 106, 120, 120, 122, 122, 130, "…", 854, 855, 879, 880, 915], "ζ = 1/4*": [52, 54, 62, 63, 64, 78, 80, 82, 84, 92, 95, 95, 101, 102, 102, "…", 844, 867, 869, 878, 881], "ζ = 1/2": [48, 48, 51, 51, 84, 84, 89, 89, 101, 101, 101, 101, 102, 102, 102, 102, 107, 107, 107, 107, 108, 108, 112, 112, 127, 127, 129, 129, 163, 163, "…", 772, 772, 773, 773, 774, 774, 814, 814, 814, 814, 875, 875, 875, 875]}, "(0, 0, ζ)": {"ζ = 0": [0, 0, 0, 36, 36, 62, 62, 63, 63, 71, 71, 85, 85, 104, 104, 106, 106, 106, 120, 120, 122, 122, 130, 131, 131, 131, "…", 855, 879, 880, 909, 915], "ζ = 1/2*": [12, 12, 31, 33, 33, 60, 60, 64, 64, 74, 74, 83, 83, 88, 98, 98, 111, 111, 121, 121, 122, 122, 130, 131, 131, "…", 855, 879, 880, 911, 916], "ζ = 1": [24, 24, 24, 24, 60, 60, 61, 61, 65, 65, 79, 79, 80, 80, 95, 95, 114, 114, 121, 121, 122, 122, 130, 130, 131, 131, 132, 132, 132, 132, "…", 793, 793, 793, 793, 855, 855, 879, 879, 915, 915]}}, "density_of_states": {"bin_width_cm-1": 50, "percent_of_modes": [1, 11, 14, 10, 6, 6, 10, 8, 9, 4, 4, 2, 0, 0, 0, 7, 4, 4, 0]}, "mean_frequency_cm-1": 347, "mean_frequency_by_element_cm-1": {"Gd": 136, "Mo": 275, "O": 429}, "debye_temperature_of_the_mean_frequency_K": 665, "widest_gap_cm-1": 149, "branch_groups": [{"branches": 92, "range_cm-1": [0, 592], "kinetic_energy_percent": {"O": 64, "Gd": 26, "Mo": 10}}, {"branches": 16, "range_cm-1": [741, 916], "kinetic_energy_percent": {"O": 85, "Mo": 15}}], "zero_point_energy_meV_per_atom": 64.5, "vibrational_free_energy_meV_per_atom": {"50 K": 64, "100 K": 62, "200 K": 51, "298 K": 32, "600 K": -63, "1000 K": -244}, "vibrational_entropy_J_per_K_mol_atoms": {"50 K": 2.0, "100 K": 6.4, "200 K": 15.1, "298 K": 22.1, "600 K": 37.1, "1000 K": 49.2}, "isochoric_heat_capacity_J_per_K_mol_atoms": {"50 K": 4.0, "100 K": 9.2, "200 K": 15.8, "298 K": 19.3, "600 K": 23.1, "1000 K": 24.2}, "isochoric_specific_heat_at_298_K_J_per_g_K": 0.342, "mean_on_site_force_constant_N_per_m": {"Gd": 214, "Mo": 851, "O": 219}, "rms_displacement_along_one_axis_at_298_K_Å": {"Gd": 0.069, "Mo": 0.086, "O": 0.096}, "rms_displacement_along_one_axis_at_0_K_Å": {"Gd": 0.031, "Mo": 0.038, "O": 0.059}, "rms_displacement_by_axis_at_298_K_Å": {"Gd": {"c": 0.07, "perpendicular to c": 0.068}, "Mo": {"c": 0.059, "perpendicular to c": 0.097}, "O": {"c": 0.095, "perpendicular to c": 0.097}}}, "ground_state": {"method": "r²SCAN", "program": "dft", "energy_above_hull_meV_per_atom": 9, "magnetic_order": "antiferromagnetic"}, "notes_on_the_results": {"notes": ["The optical frequencies at Γ are without the shift of the longitudinal modes, which takes none above the highest.", "The zone's boundary is listed only where a wave doubles the cell. The softest mode there has 64% of its kinetic energy on Gd, 19% on Mo and 18% on O, and moves the atoms mostly perpendicular to c.", "The forces are those of its calculated antiferromagnetic order at 0 K.", "The remaining notes are on the crystal's structure and ground state.", "The crystal lies 9 meV per atom above another structure of this formula, one from the Materials Project in space group C2/c."]}, "run_times": {"this_property": ["r²SCAN single point, 67 runs (spin-polarised): from 47 s (36 atoms, 72 k-points) to 7.1 min (72 atoms, 36 k-points) on 16 vCPUs (AMD EPYC), summing to 3.8 h.", "PBEsol+U single point (36 atoms, 25 k-points, spin-polarised): 50 s on 4 vCPUs (AMD EPYC).", "PBEsol+U single point (36 atoms, 100 k-points, spin-polarised): 42 s on 16 vCPUs (AMD EPYC).", "PBEsol+U relaxation (36 atoms, 25 k-points, spin-polarised, 6 steps): 31 s on 16 vCPUs (AMD EPYC).", "PBEsol+U single point with band energies, 2 runs (36 atoms, 100 k-points, spin-polarised): 66 s (bands at 17 k-points) and 77 s (bands at 30 k-points) on 16 vCPUs (AMD EPYC).", "PBEsol+U DFPT permittivity and Born charges with their ground state (36 atoms, 49 k-points, 128-point k-mesh for the field's response in a reduced basis, spin-polarised): 12 min on 32 vCPUs (AMD EPYC).", "phonopy, phonon spectrum and thermal properties from given force constants (36 atoms): 12 s on 4 vCPUs (AMD EPYC).", "phonopy, phonon density of states from given force constants (36 atoms): 7 s on 4 vCPUs (AMD EPYC).", "phonopy, phonon dispersion from given force constants (36 atoms): 3 s on 4 vCPUs (AMD EPYC).", "Together these used 69 vCPU-hours."]}}